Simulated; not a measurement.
{"formula": "Li5BiO5", "space_group": "C2/m", "property": "electronic permittivity and Born charges", "method": {"name": "HSE06 perturbation theory, with the ions held, on the structure from r²SCAN", "program": "dft", "known_error": "In our tests of HSE06 on 19 crystals without moments, the electronic permittivity was typically 2% from the measured one, and at worst 35% too low."}, "notes": ["The indices and the reflectance, at normal incidence, hold well below the gap and above the vibrations, and the polarisability is by Clausius and Mossotti's relation. A single permittivity is a mean over directions, and the single index and the reflectance follow from the mean electronic permittivity. The principal indices are listed lowest first, and the birefringence is their spread.", "Tensors have x along a and y in the plane of a and b, and a Born tensor is that of the atom at its site's listed position, with a row for each direction of the field. An element's sites are numbered in the structure's order.", "The structure's stability wasn't tested in HSE06.", "The values leave out spin–orbit coupling.", "The remaining notes are on the crystal's structure and ground state.", "The gap in r²SCAN is typically 20 to 30% too narrow, by our tests."], "values": {"electronic_permittivity": 3.38, "refractive_index": 1.84, "principal_refractive_indices": [1.807, 1.825, 1.881], "birefringence": 0.073, "reflectance_below_the_gap": 0.087, "electronic_polarisability_Å3_per_formula_unit": 12.2, "electronic_permittivity_tensor": [[3.31, 0, 0.03], [0, 3.54, 0], [0.03, 0, 3.28]], "born_charges_e": [{"site": "Li1", "mean": 1.03, "tensor": [[0.97, 0, -0.22], [0, 0.66, 0], [-0.16, 0, 1.45]]}, {"site": "Li2", "mean": 1.15, "tensor": [[1.08, 0, 0.06], [0, 1.04, 0], [0.06, 0, 1.33]]}, {"site": "Li3", "mean": 1.0, "tensor": [[1.2, 0, 0.02], [0, 1.1, 0], [-0.04, 0, 0.71]]}, {"site": "Bi", "mean": 4.53, "tensor": [[4.18, 0, 0.17], [0, 5.76, 0], [0.11, 0, 3.66]]}, {"site": "O1", "mean": -2.27, "tensor": [[-1.54, 0, -0.13], [0, -4.15, 0], [-0.07, 0, -1.12]]}, {"site": "O2", "mean": -1.86, "tensor": [[-2.28, 0, 0.29], [0, -1.63, 0], [0.32, 0, -1.66]]}, {"site": "O3", "mean": -1.94, "tensor": [[-1.8, 0, -0.29], [0, -1.65, 0], [-0.28, 0, -2.37]]}]}, "structure": {"cell": {"a": 9.83, "b": 4.196, "c": 5.944, "beta": 109.45}, "sites": [["Li", "2a", 0, 0, 0], ["Li", "4i", 0.2878, 0, 0.1564], ["Li", "4i", 0.3111, 0, 0.64], ["Bi", "2c", 0, 0, 0.5], ["O", "2d", 0, 0.5, 0.5], ["O", "4i", 0.1492, 0, 0.3212], ["O", "4i", 0.1642, 0, 0.8259]], "relaxed_in": "r²SCAN", "starting_structure": "a calculated one from the Materials Project"}, "ground_state": {"method": "r²SCAN", "program": "dft", "energy_above_hull_meV_per_atom": 0, "magnetic_order": "none"}, "notes_on_the_results": {"notes": ["The remaining notes are on the crystal's structure and ground state.", "The crystal's relaxation began in space group Cm with 11 atoms in the primitive cell, and ended within 0.03 Å of the higher symmetry of space group C2/m."]}, "run_times": {"this_property": ["HSE06 single point (11 atoms, 36 k-points): 10 s on 16 vCPUs (AMD EPYC).", "HSE06 DFPT permittivity and Born charges with their ground state (11 atoms, 36 k-points, further k-points of its own for the field's response): 34 s on 16 vCPUs (AMD EPYC).", "Together these used 12 vCPU-minutes."]}}